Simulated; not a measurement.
{"material": "amorphous Ge₃₉Se₃₃S₂₈", "family": "infrared chalcogenide glasses", "design": {"base": "S", "second": "Ge", "second_percent": 39, "third": "Se", "third_percent": 33, "fourth": null, "fourth_percent": 0}, "nominal_atomic_percent": {"Ge": 39.0, "S": 28.0, "Se": 33.0}, "method": "One cell of this glass, which learned potentials quenched from the melt and DFT then relaxed. One cell's values scatter about the glass's. The melts were cooled under a load, which was chosen to bring six trial glasses near their measured densities. So fast a quench leaves more disorder than a real glass has, and the composition may really crystallise or unmix. VASP then calculated the cells in r²SCAN+rVV10 at one k-point, without spin. A cell counts as relaxed if no force is over 0.15 eV/Å. A learned potential proposes how the ions follow a strain or a field, and directions in which it slides are pinned. That can leave one cell's modulus a fifth too high. The moduli are Voigt's averages, an upper bound. Neighbours are counted within 0.4 Å of the sum of their covalent radii but not across four-membered rings, and their means are over the atoms. The mean bond length averages each kind of bond's median. The formation energy is from the elements' crystals and molecules, whose runs had their own cutoff and k-meshes, with no correction. The electrons' responses are plain r²SCAN's. The spectrum is of independent electrons on a finer mesh, with the empty bands raised by HSE06's shift. Tauc's line is fitted where α is 100,000 to 400,000 per cm. The index is at 1550 nm, from that spectrum alone. The index leaves out the defects' absorption, below the Tauc gap or under 0.25 eV in r²SCAN. A nearly gapless cell's index can be a fifth from the others'.", "check_against_measurements": {"summary": "Against measurements on chalcogenide films and glasses, this method's mean error, and its root-mean-square error in a change, were: density 3% low and 4% (32 cases, and 1 with no value); Young's modulus 14% low and 20% (32 cases); index 7% high and 11% (18 cases); dielectric constant κ 4% high and 24% (8 cases, and 2 with no value); Tauc gap 22% low and 29% (27 cases). Over amorphous materials of all sorts, they were 1% high and 2% for 50 bond lengths, and 1% high and 13% for 53 coordination numbers. Between like materials the Tauc gap did no better than predicting no change. There were too few cases to judge dielectric constant κ. No formation energy or thermal conductivity was compared.", "properties": {"density": {"bar": "met", "least_change_taken_as_resolved": "10%"}, "Young's modulus": {"bar": "missed, with an error in a change of 20%, against a bar of 13% and 44% for predicting no change", "least_change_taken_as_resolved": "22%"}, "refractive index": {"bar": "missed, with an error in a change of 11%, against a bar of 3.5% and 22% for predicting no change", "least_change_taken_as_resolved": "13%"}, "mean bond length": {"bar": "missed, with an error in a change of 2.7% among films, against a bar of 2% and 22% for predicting no change", "least_change_taken_as_resolved": "4%"}, "mean coordination number": {"bar": "missed, with an error in a change of 13% (15% among films), against a bar of 10% and 69% for predicting no change", "least_change_taken_as_resolved": "17%"}}, "failed": {"Tauc gap, between like materials": "an error in a change of 29%, against a bar of 9% and 24% for predicting no change"}}, "atoms_in_the_cell": {"Ge": 39, "S": 28, "Se": 33}, "density_g_per_cm3": 3.935, "youngs_modulus_gpa": 22.624, "mean_coordination": 2.72, "mean_bond_length_angstrom": 2.337, "formation_energy_ev_per_atom": -0.225, "static_dielectric_constant": 10.539, "refractive_index": 2.598, "tauc_gap_ev": 1.602, "bulk_modulus_gpa": 16.537, "shear_modulus_gpa": 8.893, "electronic_dielectric_constant": 6.682, "hse06_gap_between_levels_at_gamma_ev": 1.047, "failures": [], "structure_from_the_learned_potential": {"cubic_cell_side_angstrom": 13.798, "positions_angstrom": {"Ge": [[2.106, 8.184, 9.593], [13.297, 1.019, 3.964], [3.61, 2.635, 8.356], [11.479, 12.592, 2.121], [12.156, 4.445, 13.524], [10.077, 8.388, 6.414], [11.308, 2.904, 5.712], [0.052, 11.853, 12.475], [8.715, 9.17, 11.72], [6.194, 2.879, 11.218], [10.178, 3.266, 10.358], [7.189, 9.247, 8.36], [12.776, 7.696, 4.369], [2.544, 1.229, 12.666], [5.975, 10.771, 11.891], [8.38, 11.295, 7.592], [7.12, 1.183, 3.582], [0.842, 6.616, 12.333], [8.699, 4.926, 12.449], [4.319, 11.037, 8.918], [2.359, 6.491, 5.934], [7.007, 3.892, 8.268], [5.411, 11.367, 5.33], [6.849, 7.138, 0.773], [6.302, 4.377, 2.09], [13.212, 9.354, 7.27], [1.304, 8.215, 1.896], [4.241, 7.692, 3.14], [5.209, 3.426, 5.382], [1.291, 12.983, 1.466], [11.116, 11.17, 10.006], [12.094, 2.294, 2.276], [2.649, 0.492, 9.225], [4.797, 13.546, 1.437], [9.486, 3.199, 7.993], [8.048, 11.866, 2.604], [0.447, 2.784, 10.358], [3.481, 7.273, 13.448], [2.497, 4.955, 8.188]], "S": [[8.281, 11.186, 12.317], [5.098, 9.436, 7.487], [10.805, 4.67, 6.981], [12.443, 6.524, 13.008], [2.118, 3.236, 11.78], [10.149, 4.128, 0.432], [0.329, 4.366, 8.859], [5.652, 5.052, 6.83], [13.398, 11.485, 1.261], [12.948, 7.873, 2.164], [10.167, 5.421, 10.691], [6.635, 4.934, 10.172], [1.552, 8.861, 13.582], [6.896, 12.612, 6.636], [13.45, 2.234, 5.809], [10.457, 9.017, 10.356], [7.266, 2.592, 5.275], [6.066, 11.976, 9.852], [8.784, 13.579, 3.835], [13.143, 9.785, 5.098], [11.796, 7.748, 7.754], [0.554, 0.404, 13.465], [9.982, 10.978, 1.816], [2.639, 6.385, 1.749], [10.037, 1.392, 6.8], [0.439, 0.664, 9.645], [13.582, 3.582, 1.201], [9.988, 10.596, 6.186]], "Se": [[6.88, 12.784, 0.645], [8.098, 7.377, 7.219], [3.048, 10.073, 10.671], [4.307, 4.099, 3.337], [1.705, 0.329, 3.462], [11.555, 12.426, 11.966], [5.01, 0.071, 3.791], [3.425, 2.047, 6.061], [0.123, 5.818, 5.228], [9.467, 12.655, 9.177], [6.696, 8.449, 10.611], [10.438, 7.333, 4.344], [2.96, 12.512, 7.635], [3.976, 1.851, 0.622], [3.745, 13.622, 11.252], [7.566, 6.232, 2.846], [2.465, 9.383, 3.547], [13.787, 7.917, 10.48], [5.22, 8.846, 0.911], [3.256, 11.844, 0.855], [10.57, 3.543, 3.563], [7.41, 2.366, 1.557], [1.788, 8.707, 7.268], [5.891, 1.814, 8.814], [3.56, 6.358, 9.851], [8.561, 2.106, 11.665], [8.989, 7.625, 13.572], [5.662, 5.204, 13.733], [6.982, 10.149, 3.764], [13.134, 11.259, 8.671], [11.995, 12.904, 4.408], [10.965, 0.73, 0.865], [12.235, 2.617, 11.711]]}}, "structure_relaxed_by_dft": {"cubic_cell_side_angstrom": 13.88, "positions_angstrom": {"Ge": [[2.13, 8.206, 9.625], [13.425, 1.018, 4.023], [3.677, 2.665, 8.386], [11.613, 12.724, 2.1], [12.313, 4.389, 13.671], [10.099, 8.383, 6.476], [11.431, 2.795, 5.823], [0.079, 12.033, 12.492], [8.738, 9.237, 11.755], [6.138, 2.845, 11.226], [10.366, 2.888, 10.407], [7.197, 9.358, 8.373], [12.796, 7.686, 4.389], [2.638, 1.243, 12.75], [5.984, 10.863, 11.927], [8.447, 11.371, 7.614], [7.157, 1.37, 3.653], [0.852, 6.681, 12.424], [8.732, 4.62, 12.462], [4.346, 11.138, 8.939], [2.264, 6.455, 6.017], [7.108, 4.306, 8.325], [5.507, 11.614, 5.325], [6.895, 7.19, 0.629], [6.262, 4.48, 2.073], [13.217, 9.343, 7.337], [1.289, 8.264, 1.885], [4.272, 7.724, 3.053], [5.159, 3.619, 5.463], [1.341, 13.062, 1.475], [11.156, 11.25, 10.084], [12.243, 2.359, 2.37], [2.742, 0.54, 9.311], [4.863, 13.655, 1.467], [9.453, 2.688, 8.072], [8.123, 12.112, 2.577], [0.485, 2.807, 10.547], [3.48, 7.369, 13.465], [2.474, 4.928, 8.242]], "S": [[8.293, 11.226, 12.456], [5.125, 9.582, 7.459], [10.814, 4.369, 7.223], [12.535, 6.461, 13.02], [2.281, 3.252, 11.835], [10.296, 4.103, 0.485], [0.324, 4.364, 9.021], [5.254, 5.269, 6.883], [13.507, 11.585, 1.19], [13.005, 7.933, 2.177], [10.148, 5.101, 10.68], [6.532, 5.005, 10.452], [1.516, 8.965, 13.659], [7.03, 12.779, 6.675], [13.631, 2.207, 5.874], [10.512, 9.094, 10.414], [7.263, 2.808, 5.341], [6.095, 12.082, 9.877], [8.83, 13.82, 3.835], [13.169, 9.776, 5.154], [11.812, 7.707, 7.809], [0.638, 0.441, 13.58], [10.045, 11.158, 1.823], [2.629, 6.44, 1.685], [10.278, 1.089, 6.643], [0.541, 0.671, 9.813], [13.754, 3.671, 1.356], [10.042, 10.609, 6.231]], "Se": [[6.942, 12.987, 0.596], [8.068, 7.443, 7.25], [3.072, 10.124, 10.681], [4.29, 4.14, 3.333], [1.743, 0.32, 3.473], [11.618, 12.537, 12.028], [5.085, 0.132, 3.834], [3.458, 2.084, 6.076], [0.007, 5.804, 5.274], [9.472, 12.7, 9.271], [6.691, 8.571, 10.635], [10.438, 7.347, 4.392], [2.978, 12.637, 7.697], [3.989, 1.857, 0.69], [3.835, 13.693, 11.339], [7.612, 6.32, 2.727], [2.469, 9.396, 3.54], [0.016, 7.946, 10.542], [5.271, 8.919, 0.834], [3.336, 11.911, 0.92], [10.737, 3.578, 3.69], [7.432, 2.488, 1.594], [1.706, 8.723, 7.31], [5.971, 2.0, 8.775], [3.594, 6.394, 9.858], [8.54, 2.016, 11.832], [9.02, 7.585, 13.47], [5.614, 5.247, 13.778], [7.013, 10.388, 3.698], [13.141, 11.283, 8.71], [12.136, 12.94, 4.386], [11.114, 0.825, 0.918], [12.476, 2.551, 12.003]]}}, "run_times": ["melt and quench on a learned NEP in LAMMPS, and an anneal on PET-MAD-S 1.6, 6 runs (100 atoms): 752 to 853 s each on 4 vCPUs (Intel Xeon).", "r²SCAN+rVV10 relaxation in VASP, 6 runs (100 atoms): 675 to 4,559 s each on 16 vCPUs (AMD EPYC, Intel Xeon).", "r²SCAN response to a field in VASP, 4 runs (100 atoms): 1,531 to 2,299 s each on 16 vCPUs (AMD EPYC).", "r²SCAN+rVV10 force constants in VASP, 4 runs (100 atoms): 506 to 708 s each on 16 vCPUs (AMD EPYC).", "r²SCAN+rVV10 elastic constants in VASP, 4 runs (100 atoms): 694 to 2,255 s each on 16 vCPUs (AMD EPYC).", "HSE06 levels in VASP, 4 runs (100 atoms): 159 to 195 s each on 16 vCPUs (AMD EPYC, Intel Xeon).", "r²SCAN optical spectrum in VASP, 4 runs (100 atoms): 378 to 766 s each on 16 vCPUs (AMD EPYC, Intel Xeon).", "r²SCAN+rVV10 elastic constants in VASP, with no result, 2 runs: 1,017 to 1,359 s each on 16 vCPUs (AMD EPYC)."]}